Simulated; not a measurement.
{"formula": "Cu2Ga2SeS3", "space_group": "C2", "property": "core-level binding energy in X-ray photoemission", "of": {"line": "S 2p3/2"}, "method": {"name": "HSE06 without the valence electrons' spin–orbit coupling, with a core electron taken out of one atom in a supercell of 48 atoms, and the valence electrons relaxed (ΔSCF)", "program": "dft", "known_error": "In our tests without moments, this calculation in HSE06 missed 25 measured lines of B to Ti by 0.45 eV on average, mostly on the low side."}, "notes": ["The hole leaves the supercell charged. The DFT code adds 0.27 eV for its periodic images, with the electrons' permittivity of 7.8 to 7.9 that it gives in r²SCAN.", "Counted from the valence band's top, an energy tells as much of that top as of the atom's charge, and a spectrum that is counted from the Fermi level would lie higher.", "The sites of S are numbered as the structure lists them, and a value without a site is the mean over its atoms.", "The energies are the calculation's own, with no measured line to set their scale. In the supercell, the DFT code's search for a lower state of the electrons was off. Satellites, vibrations and surfaces are left out.", "The remaining notes are on the crystal's structure and ground state.", "r²SCAN puts Cu's and Ag's filled d levels too high, so such a compound's gap is typically 0.6 to 1.1 eV too narrow, and can close."], "structure": {"cell": {"a": 11.926, "b": 5.38, "c": 5.397, "beta": 116.67}, "sites": [["Cu", "4c", 0.1324, 0, 0.8679], ["Ga", "4c", 0.1267, 0.4804, 0.3825], ["Se", "2a", 0, 0.7444, 0], ["S", "2b", 0, 0.2353, 0.5], ["S", "4c", 0.2498, 0.2355, 0.2522]], "relaxed_in": "r²SCAN", "starting_structure": "a calculated one from the Open Quantum Materials Database"}, "values": {"binding_energy_from_the_valence_band_top_eV": 161.53, "binding_energy_from_the_valence_band_top_by_site_eV": {"S1": 161.54, "S2": 161.53}, "counted_from": "the valence band's top"}, "ground_state": {"method": "r²SCAN", "program": "dft", "energy_above_hull_meV_per_atom": 5, "magnetic_order": "none"}, "notes_on_the_results": {"notes": ["The same calculation in plain r²SCAN gives a mean of 164.22 eV. Part of that difference is the core's own, and alike in all of the element's crystals."]}, "run_times": {"this_property": ["HSE06 single point (8 atoms, 48 k-points): 13 s on 16 vCPUs (AMD EPYC).", "r²SCAN DFPT permittivity and Born charges with their ground state (8 atoms, 200 k-points, 8×8×8 k-mesh for the density and further k-points of its own for the field's response): 62 s on 16 vCPUs (AMD EPYC).", "pydefect, image-charge correction: 1 s on 4 vCPUs (AMD EPYC).", "HSE06 ΔSCF core-level binding energy from a ground state and a spin-polarised core-hole run, 2 runs (48 atoms, 8 k-points): 18 to 62 min each on 32 vCPUs (AMD EPYC).", "r²SCAN single point (8 atoms, 48 k-points): 5 s on 4 vCPUs (AMD EPYC).", "r²SCAN ΔSCF core-level binding energy from a ground state and a spin-polarised core-hole run, 2 runs (48 atoms, 8 k-points): 68 to 94 s each on 16 vCPUs (AMD EPYC).", "Together these used 44 vCPU-hours."]}}